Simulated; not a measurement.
{"formula": "FrPd2Cl8", "space_group": "P2/m", "property": "optical response and colour of a metal", "method": {"name": "r²SCAN+rVV10", "program": "dft", "known_error": "In our tests on 21 metals, its reflectance near 633 nm missed the measured one by 4 percentage points in the median, but by 19 to 28 in copper, TiN and AuAl₂, and in an earlier test by 38 in VN."}, "notes": ["The spectrum is that of independent particles, without local fields or spin–orbit coupling. The free electrons' damping isn't calculated, but taken as 0.1 eV. The transitions between bands are smeared by 0.1 eV, and their lifetimes, which would smooth peaks and dips, are left out.", "A reflectance is a flat surface's at normal incidence, and the colour is that of its mirror reflection in daylight. They and ε are means over polarisations. The film is free-standing and has that mean ε, and the sunlight is AM1.5G. The sphere is far smaller than the wavelength, and a value for a range is a mean over photon energy. The dip is the lowest clear local minimum from 390 to 750 nm, and its place is only rough.", "The lowest plasmon is taken as the first energy at which ε₁ rises through zero with an ε₂ under 2, or under 5 if that zero is sharp. The strongest peak of energy loss can lie far higher.", "The remaining notes are on the crystal's structure and ground state.", "Nearly all the compounds of Fr from which the hull is built are copies of like elements' compounds, so a missing competing phase is likelier than usual."], "caution": "Some of these results are doubtful; see the notes after them.", "values": {"unscreened_plasma_energy_of_free_electrons_eV": 2.57, "least_unscreened_plasma_energy_over_polarisations_eV": 0.09, "polarisation_of_plasmon_and_onset": "in the direction in which the crystal conducts best", "lowest_plasmon_eV": 3.45, "interband_onset_eV": null, "width_of_clear_window_above_plasmon_eV": 4.52, "reflectance_percent": {"450 nm": 29, "550 nm": 35, "633 nm": 33, "650 nm": 33}, "permittivity_at_633_nm": {"ε1": 4.4, "ε2": 4.2}, "dip_in_reflectance": {"wavelength_nm": 410, "reflectance_percent": 20}, "interband_ε2": {"0.5 eV": 1.7, "0.75 eV": 1.6, "1 eV": 1.4, "1.25 eV": 1.8, "1.5 eV": 2.0, "2 eV": 4.3, "3 eV": 1.5, "5 eV": 2.3}, "colour_CIELAB": {"L*": 66, "a*": -6, "b*": 6, "C*": 8}, "sunlight_absorbed_by_an_opaque_piece_percent": 64, "daylight_through_a_10_nm_film_percent": 56, "width_of_hyperbolic_range_eV": 1.26, "absorption_of_a_small_sphere_in_water_um2_per_um3": {"400 to 700 nm": 33, "700 to 1350 nm": 9.3}, "mean_interband_ε2_from_800_to_2500_nm": 1.7}, "structure": {"cell": {"a": 6.4, "b": 4.863, "c": 10.182, "beta": 93.72}, "sites": [["Fr", "1a", 0, 0, 0], ["Pd", "2n", 0.4473, 0.5, 0.6639], ["Cl", "2m", 0.468, 0, 0.6878], ["Cl", "2n", 0.1409, 0.5, 0.7682], ["Cl", "2n", 0.2536, 0.5, 0.4603], ["Cl", "2n", 0.3575, 0.5, 0.138]], "relaxed_in": "r²SCAN+rVV10", "starting_structure": "a guess, made by putting other elements into another crystal's structure, with its cell estimated from like compounds, by learned potentials and a fit to DFT's volumes"}, "ground_state": {"method": "r²SCAN+rVV10", "program": "dft", "energy_above_hull_meV_per_atom": 75, "magnetic_order": "none"}, "notes_on_the_results": {"notes": ["The free electrons' plasma energy is 2.57 eV (4.4 along b, 0.1 at 14° from a and 0.1 at 10° from c). The plasmon is given for light polarised in the direction in which the crystal conducts best. With the transitions between bands, the lowest plasmon lies at 3.45 eV, where that polarisation's ε₁ rises through zero and ε₂, with the free electrons' part, is 0.45.", "Up to 8 eV, the mean ε₂ of the transitions between bands has local peaks of 6.9 at 2.3 eV and 5.0 at 3.9 eV. For light polarised in the direction in which the crystal conducts best, the ε₂ of the transitions between bands is already over 1 at 0.3 eV, the lowest energy that is looked at, so no onset is given. But it falls under 1 higher up. Counting only energies below 5 eV, it stays there longest from 3.09 eV, and that stretch ends at 7.98 eV. It stays under 1 from the plasmon up to 7.98 eV, which is a clear window of 4.52 eV.", "At 633 nm, by axis, ε is −2.5 + 3.8i along b, 6.2 + 5.2i at 24° from a and 9.3 + 3.5i at 28° from c. Depending on the polarisation, the reflectance runs from 26 to 46%, a contrast of 20 points.", "Between 0.5 and 5 eV, a small sphere of it in water absorbs with its most prominent peak at 4.27 eV, where its cross-section for each volume is 63 μm² per μm³ and ε is −2.2 + 3.0i for the polarisation that absorbs most. The sphere's plasmon needs ε₁ near −3.5 and a small ε₂.", "From 0.3 eV, the lowest energy that is looked at, to 1.56 eV the crystal is hyperbolic: ε₁ is negative for one polarisation and positive for another, and in both larger in size than ε₂. The loss matters least at 0.78 eV, where ε is −27 + 6.4i along b and 6.9 + 1.1i at 4° from a. Its upper end is set by the negative ε₁, and just beyond it ε is −4.1 + 4.1i along b.", "Its free electrons move almost only along one direction. Such a metal often opens a gap by a Peierls distortion, which needs a larger cell or less symmetry than the relaxation allows.", "The remaining notes are on the crystal's structure and ground state.", "In our runs, under 1% of the halogen-rich crystals that began from a measured structure were metals without moments. So the real crystal may distort, split its valences or take moments, and have a gap, though HSE06 seldom opened one in such a metal's own structure."]}, "run_times": {"this_property": ["r²SCAN+rVV10 single point with independent-particle optics (11 atoms, 180 k-points, 96 empty bands, k·p interpolation between the k-points): 29 min on 16 vCPUs (Intel Xeon)."]}}